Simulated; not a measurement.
{"formula": "MnAl", "space_group": "R-3m", "property": "magnetic ground state among collinear orders", "method": {"name": "r²SCAN", "program": "dft", "known_error": "On metals of V to Ni other than oxides and halides in our tests, it told rightly whether a magnet has a net moment or is an antiferromagnet in 82 of 96, made strong magnets' net moments 14% too large on average, and gave moments to 13 of 22 that have no magnetic order. Its competing phases and elements may have used any of our builds. Put on one zero, their energies agreed within 0.13 meV per atom in nine of ten, but about one magnetic run in fifty ended in another state."}, "notes": ["The moments are spins alone, and a site's is that within a sphere whose radius is about 0.4 of its atom's shortest bond.", "A label such as Mn1 counts that element's sites, in the structure's order.", "Plain r²SCAN's moments in the antiferromagnetic metals that we tested were about right where the measured ones are large, but 1 to 2 μB too high where those are about 2 μB or less. Plain r²SCAN also gives moments, small or large, to many metals that have no magnetic order.", "r²SCAN's large moments on Mn made several metals' volumes over 5% too large in our tests."], "caution": "Some of these results are doubtful; see the notes after them.", "values": {"magnetic_order": "antiferromagnetic", "kind_of_order_is_decided_in_this_method": true, "net_moment_μB_per_formula_unit": 0.0, "site_moments_μB": {"Mn1": [0.94, -0.94], "Mn2": [3.19, -3.19], "Mn3": [3.02, -3.02, 2.99, -2.99], "Al1": [0.14, -0.14], "Al2": [0.11, -0.11, 0.0], "Al3": [0.09, -0.09, 0.03, -0.03]}, "list_of_orders": [{"order": "the ground state's order (spins opposed in none of the Mn1–Mn2 pairs at 2.53 Å, none of the Mn2–Mn3 pairs at 2.72 Å and 2/3 at 3.29 Å)", "energy_meV_per_magnetic_atom": -35}, {"order": "spins opposed in all of the Mn1–Mn2 pairs at 2.53 Å, none of the Mn2–Mn3 pairs at 2.72 Å and none at 3.29 Å", "energy_meV_per_magnetic_atom": -9.9}, {"order": "spins opposed in half of the Mn1–Mn2 pairs at 2.53 Å, none of the Mn2–Mn3 pairs at 2.72 Å and all at 3.29 Å", "energy_meV_per_magnetic_atom": -4.0}, {"order": "parallel spins", "energy_meV_per_magnetic_atom": 0}]}, "structure": {"cell": {"a": 12.645, "c": 7.948}, "sites": [["Mn", "3a", 0, 0, 0], ["Mn", "18h", 0.0745, 0.9255, 0.2431], ["Mn", "18h", 0.118, 0.882, 0.5648], ["Al", "3b", 0, 0, 0.5], ["Al", "18f", 0.3765, 0, 0], ["Al", "18h", 0.1154, 0.8846, 0.9209]], "relaxed_in": "r²SCAN", "starting_structure": "a guess, made by putting other elements into another crystal's structure, and relaxing or resizing it with learned potentials"}, "ground_state": {"method": "r²SCAN", "program": "dft", "energy_above_hull_meV_per_atom": 92}, "notes_on_the_results": {"notes": ["By their coarse meshes of k-points, the list's energies can be several meV off.", "The crystal lies 92 meV per atom above another structure of this formula, one from the Materials Project in space group P4/mmm.", "Spins are parallel out to 2.82 Å, and opposed in 2/3 of the Mn2–Mn3 pairs at 3.28 Å and in none of the Mn2–Mn2 pairs at 4.19 Å.", "This is the lowest state found from 77 collinear starts. The list's distances and energies, per Mn, are from rougher runs with fewer k-points, on the structure relaxed from parallel spins. With the two compared states relaxed and with the full k-points, this state lies 41 meV per Mn below parallel spins. The list leaves out further states, from −0.1 up.", "By our own fit to the orders' energies, the couplings compete. So a non-collinear order, which this search leaves out, is likely to be lower.", "In its magnetic order, a distortion shifts atoms by up to 0.02 Å, which is averaged out in the structure that is given."]}}